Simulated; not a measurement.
{"formula": "Rb3KBe2F8", "space_group": "P-3m1", "property": "refractive index and optical absorption", "method": {"name": "r²SCAN by independent particles, moved to HSE06's gap, without excitons, local fields, phonons or spin–orbit coupling", "program": "dft", "known_error": "In our tests on 54 crystals with direct gaps over 1.2 eV, it missed the refractive index measured below the gap by 3% on average, while Abbe numbers were about a quarter too high, and absorption near the edge was often only half the measured."}, "notes": ["The onsets rest on HSE06's gap, which is too narrow in such halides, and leave out excitons, which lower a real edge and so take back part of that error. In our tests on five, that gap lay from 1.5 eV under the measured edge of absorption to 0.3 above it.", "The remaining notes are on the crystal's structure and ground state.", "The gap of a halide in r²SCAN is typically 25 to 35% too narrow, by our tests."], "values": {"refractive_index_at_long_wavelengths": 1.39, "electronic_permittivity": 1.94, "refractive_index_at_589_nm": 1.4, "birefringence_at_long_wavelengths": 0.004, "birefringence_at_589_nm": 0.004, "abbe_number": 120, "onset_of_direct_absorption_at_1_per_μm_eV": 9.27, "onset_above_band_gap_eV": 0.57, "onset_of_direct_absorption_at_10_per_μm_eV": 10.04, "direct_absorption_at_589_nm_per_μm": 0, "efficiency_of_an_ideal_solar_cell_0.5_μm_thick_by_direct_absorption_percent": 0.0}, "structure": {"cell": {"a": 5.919, "c": 7.658}, "sites": [["Rb", "1a", 0, 0, 0], ["Rb", "2d", "1/3", "2/3", 0.3248], ["K", "1b", 0, 0, 0.5], ["Be", "2d", "1/3", "2/3", 0.7821], ["F", "2d", "1/3", "2/3", 0.9798], ["F", "6i", 0.1915, 0.8085, 0.7057]], "relaxed_in": "r²SCAN", "starting_structure": "a calculated one, made by putting other elements into a structure from the Materials Project or the Crystallography Open Database and relaxing it with the learned potential PET-OMat"}, "ground_state": {"method": "r²SCAN", "program": "dft", "energy_above_hull_meV_per_atom": 29, "magnetic_order": "none"}, "notes_on_the_results": {"notes": ["Every transition is moved up by 1.30 eV, which makes the least direct gap 8.72 eV, as in HSE06. That is also its band gap, to within 0.02 eV.", "The transition across r²SCAN's least direct gap, at Γ, is weak: its Kane energy 2|p|²/m is 0.48 eV, as a mean over polarisations (0.71 across c and 0.00 along c). That is summed over the 2 transitions within about 0.03 eV of the lowest. The first transition at that point whose mean Kane energy is 1 eV or more lies 0.59 eV higher.", "Direct absorption that is under 1 per μm, but can still matter in a thick piece, begins at the least direct gap of 8.72 eV.", "Some polarisation reaches 1 per μm at 9.03 eV, and at 9.37 eV all of them do, a spread of 0.34 eV. By axis, it is first reached at 9.03 eV across c and 9.37 eV along c.", "Up to 16 eV, the mean ε₂, smoothed by 0.1 eV, has peaks of 1.9 at 12.7 eV and 0.85 at 15.3 eV."]}, "run_times": {"this_property": ["HSE06 single point with band energies (14 atoms, 36 k-points, bands at 3 k-points): 25 s on 16 vCPUs (Intel Xeon).", "r²SCAN single point with independent-particle optics (14 atoms, 100 k-points, 103 bands, k·p interpolation between the k-points): 64 s on 4 vCPUs (Intel Xeon).", "r²SCAN single point with independent-particle optics (14 atoms, 100 k-points, 1 k-point for the optics, 35 empty bands): 15 s on 4 vCPUs (Intel Xeon).", "Together these used 12 vCPU-minutes."]}}